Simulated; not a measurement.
{"formula": "LaSc2Ga6", "space_group": "P6/mmm", "property": "relaxed structure and formation energy", "method": {"name": "r²SCAN", "program": "dft", "known_error": "On alloys and other crystals with few anions or none in our tests, it missed measured formation enthalpies by 0.05 eV per atom and volumes by 1.5% on average. Its competing phases and elements may have used any of our builds. Put on one zero, their energies agreed within 0.13 meV per atom in nine of ten, but about one magnetic run in fifty ended in another state."}, "notes": ["The hull is built from a list of measured and predicted phases of these elements, in the same method. Most of those were relaxed by a learned potential and then loosely by DFT, which in a few left the potential's cell as it was.", "In our tests the cohesive energies of 22 transition metals missed by 0.4 eV per atom on average, and a compound carries its elements' errors in proportion.", "The states at the Fermi level are averaged over about 0.1 eV.", "The formation energy is relative to double hcp La, hcp Sc (ferromagnetic in r²SCAN, unlike the real metal; the moments lower that metal by about 40 meV per Sc atom) and α-Ga.", "Our list of phases has no other structure of this formula, so none was compared."], "values": {"formation_energy_eV_per_atom": -0.61, "energy_above_hull_meV_per_atom": 79, "cohesive_energy_eV_per_atom": 3.83, "band_gap_eV": 0.0, "states_at_fermi_level_per_eV_per_atom": 0.42, "unenhanced_sommerfeld_coefficient_mJ_per_K2_per_mol_of_atoms": 1.0, "density_g_per_cm3": 5.82, "volume_Å3_per_atom": 20.5, "magnetic_order": "none", "dimensions_of_bonding": 3, "is_polar": false, "nearest_neighbours_Å": {"Ga–Ga": 2.35, "Sc–Ga": 3.14, "La–Ga": 3.18}, "neighbours": {"La": "12 Ga at 3.18 Å", "Sc": "12 Ga at 3.14 Å", "Ga": "3 Ga (1 at 2.35 and 2 at 2.44 Å), 4 Sc at 3.14 Å and 2 La at 3.18 Å"}, "lowest_mixture_of_other_formulas": [{"formula": "ScGa2", "space_group": "Imma", "share_of_atoms": 0.667, "formation_energy_eV_per_atom": -0.624, "structure_is_from": "the Materials Project"}, {"formula": "LaGa2", "space_group": "P6/mmm", "share_of_atoms": 0.333, "formation_energy_eV_per_atom": -0.819, "structure_is_from": "the Materials Project"}], "energy_above_that_mixture_meV_per_atom": 79}, "structure": {"cell": {"a": 7.228, "c": 4.078}, "sites": [["La", "1a", 0, 0, 0], ["Sc", "2c", "1/3", "2/3", 0], ["Ga", "6k", 0.3377, 0, 0.5]], "relaxed_in": "r²SCAN", "before_relaxation": {"source": "a calculated one from the Alexandria database", "space_group": "P6/mmm", "cell": {"a": 7.516, "c": 3.706}, "sites": [["La", "1a", 0, 0, 0], ["Sc", "2c", "1/3", "2/3", 0], ["Ga", "6k", 0.339, 0, 0.5]]}}, "notes_on_the_results": {"notes": ["DFT reaches this structure both by itself and after a learned potential has taken the relaxation's first steps. No distortion of lower symmetry was looked for, except any that an order of spins or orbitals brings, so the crystal may be unstable against one.", "No lower state came from starting with parallel or opposed spins. The first, coarse run had moments, which died in the relaxation."]}, "run_times": {"relaxation_and_ground_state": ["The learned potential PET-MAD, first guess at the structure, which DFT may not use (9 atoms): 12 s on 4 vCPUs (Intel Xeon).", "r²SCAN single point, 12 runs: from 9 s (9 atoms, 250 k-points, light settings) to 50 s (18 atoms, 5×5×5 k-mesh, spin-polarised, light settings) on 4 vCPUs (Intel Xeon), summing to 3.8 min.", "r²SCAN single point (18 atoms, 162 k-points, spin-polarised, light settings): 9 s on 16 vCPUs (AMD EPYC).", "r²SCAN relaxation, 3 runs (9 atoms): from 7 s (588 k-points, 4 steps) to 12 s (225 k-points, spin-polarised, 5 steps) on 16 vCPUs (AMD EPYC), summing to 28 s.", "r²SCAN relaxation, 2 runs (9 atoms): 7 s (112 k-points, 2 steps) and 16 s (128 k-points, 7 steps) on 4 vCPUs (Intel Xeon).", "r²SCAN single point with band energies (9 atoms, 360 k-points, bands at 120 k-points): 6 s on 16 vCPUs (AMD EPYC).", "Together these used 29 vCPU-minutes."]}}